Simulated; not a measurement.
{"formula": "RbNaNpF6", "space_group": "P-31c", "property": "orbital make-up of the electronic states", "method": {"name": "r²SCAN+U (U = 1 eV on Np), with Löwdin's projections of the states", "program": "dft", "known_error": "We haven't tested it with a U on an f shell, and without a U another choice of orbitals often changes a share by 10 to 60% of itself, and typically moves a centre by 0.1 eV, or by 0.3 for an early metal's d and 0.7 for a metal's p."}, "notes": ["The DFT code projects the states on free atoms' orbitals, made orthogonal by Löwdin's method, and our own script averages over energy, so counts and shares are approximate.", "A shell's centre is the mean energy of the middle 80% of its filled states, over all its element's atoms, and its marks are the means around their 10% and 90% points. Its count includes its share of the bonds, so a formally empty shell has one too.", "What a shell has below the lowest energy that is counted, as in the 2s bands of N, O and F, is left out, so its count can be short.", "Energies are from the valence-band top, and states are counted down to −12 eV, or −17 for Rb 4p. A shell may have gaps between its marks, so its centre is a mean and needn't be a level. Weight in a distant band can pull a mark far out, and the centre too.", "The U lowers the filled states of the shell that it acts on and raises the empty ones, so these figures depend on its size.", "In reality the 5f states of Np are much changed by spin–orbit coupling and by correlation, which are left out, so their figures are only a rough guide.", "The shares of the highest filled and the lowest empty state are means over any states that are degenerate with them. Those within 0.3 eV can differ, since a flatter band nearby can outweigh that state.", "The rest of the states lies in shells that aren't named, such as most elements' outer s, or in no orbital, as between the atoms. Most metals' empty p shells aren't projected on, so their neighbours' counts and shares take in part of that weight.", "The d shell of Np is wide enough to take in part of the neighbours' states, so its weight in the filled states can be too high.", "These states are calculated without spin–orbit coupling, which would split Rb 4p.", "The remaining notes are on the crystal's structure and ground state.", "The ground state's moments on neptunium are the spins alone, without the orbital moments that spin–orbit coupling brings. The real moments on neptunium, and their order, may be quite different, or they may vanish.", "With spin–orbit coupling a gap in r²SCAN+U is usually too narrow, so it needn't be nearer the real one than the gap without.", "r²SCAN+U can choose the wrong magnetic order, or give one to a crystal that really has none."], "caution": "The crystal's structure or ground state is in some doubt; see the notes after the results.", "values": {"filled_shells": {"Rb 4p": {"electrons_per_atom": 6.0, "centre_eV": -8.81, "lower_mark_eV": -8.8, "upper_mark_eV": -8.7}, "Np 6d": {"electrons_per_atom": 1.2, "centre_eV": -4.3, "lower_mark_eV": -4.6, "upper_mark_eV": -3.9}, "Np 5f": {"electrons_per_atom": 3.6, "centre_eV": -0.8, "lower_mark_eV": -3.6, "upper_mark_eV": 0.0}, "F 2p": {"electrons_per_atom": 5.6, "centre_eV": -3.56, "lower_mark_eV": -4.5, "upper_mark_eV": -2.9}}, "shares_within_0.3_eV_of_the_valence_band_top_percent": {"Np 5f": 88, "F 2p": 12, "the rest": 1}, "shares_within_0.3_eV_of_the_conduction_band_bottom_percent": {"Np 5f": 93, "F 2p": 6, "the rest": 1}, "shares_of_the_highest_filled_state_percent": {"Np 5f": 87, "F 2p": 12, "the rest": 1}, "shares_of_the_lowest_empty_state_percent": {"Np 5f": 99, "F 2p": 1}, "other_spins_edge_below_the_valence_band_top_eV": 2.71, "other_spins_edge_above_the_conduction_band_bottom_eV": 0.25, "top_and_bottom_have_opposite_spins": false}, "structure": {"cell": {"a": 6.035, "c": 11.65}, "sites": [["Rb", "2b", 0, 0, 0], ["Na", "2c", "1/3", "2/3", 0.25], ["Np", "2d", "2/3", "1/3", 0.25], ["F", "12i", 0.0167, 0.3796, 0.649]], "relaxed_in": "r²SCAN+U (U = 1 eV on Np)", "starting_structure": "a calculated one from the Alexandria database"}, "ground_state": {"method": "r²SCAN+U", "program": "dft", "energy_above_hull_meV_per_atom": 60, "magnetic_order": "ferromagnetic", "kind_of_order_is_decided_in_this_method": false}, "notes_on_the_results": {"notes": ["The highest energy at which Rb 4p holds most of the states is −8.74 eV, and the next band begins 4.00 eV above that.", "The remaining notes are on the crystal's structure and ground state.", "The magnetic order is undecided, since the lowest states are too close to rank with confidence.", "The electrons with a U may settle in several states, and this is the lowest that a search found in this cell."]}, "run_times": {"this_property": ["r²SCAN+U single point with density of states (18 atoms, 75 k-points, 605-point k-mesh for the density of states, spin-polarised): 28 s on 16 vCPUs (AMD EPYC)."]}}